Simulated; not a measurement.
{"formula": "BaRhV2O8", "space_group": "P-3", "property": "lattice thermal conductivity", "of": {"temperature_K": 300}, "method": {"name": "harmonic phonons by finite displacements in r²SCAN", "program": "Our DFT code for the forces and phonopy 4.13 for the interpolation, with our own scripts for the force constants and sums", "known_error": "In our tests of r²SCAN, 11 of 136 crystals with a measured structure had an imaginary mode, and in 7 crystals whose lowest mode was at 20i to 73i cm⁻¹, VASP's lay within 9 cm⁻¹ of it."}, "notes": ["The remaining notes are on the crystal's structure and ground state.", "r²SCAN can choose the wrong magnetic order, or give one to a crystal that really has none."], "caution": "Some of these results are doubtful; see the notes after them.", "values": {"conductivity_W_per_m_K": null}, "structure": {"cell": {"a": 5.223, "c": 7.322}, "sites": [["Ba", "1a", 0, 0, 0], ["Rh", "1b", 0, 0, 0.5], ["V", "2d", "1/3", "2/3", 0.2743], ["O", "2d", "1/3", "2/3", 0.0485], ["O", "6g", 0.0521, 0.3186, 0.3365]], "relaxed_in": "r²SCAN", "starting_structure": "a calculated one from the Alexandria database"}, "ground_state": {"method": "r²SCAN", "program": "our DFT code", "energy_above_hull_meV_per_atom": 66, "magnetic_order": "antiferromagnetic", "kind_of_order_is_decided_in_this_method": false}, "notes_on_the_results": {"notes": ["No conductivity was calculated, since the Boltzmann equation needs every phonon to be real.", "With so small a gap the electrons are smeared by 0.15 eV, as a metal's are, which can put some of them across it.", "There are imaginary modes at 1 of the 4 wavevectors that were calculated. The lowest calculated mode is 49i cm⁻¹ at A. It has 61% of its kinetic energy on O and 32% on Ba. O moves furthest. So the crystal would distort at 0 K, unless zero-point motion prevents it. Heat can make such a structure stable, which harmonic phonons can't show.", "The remaining notes are on the crystal's structure and ground state.", "The magnetic order is undecided, since the lowest states are too close to rank with confidence.", "The gap depends on the order: in r²SCAN and on the same k-points, another state, with a net moment of 1.0 μB per formula unit, has a gap that is 0.07 eV narrower.", "Without a U, the gap in r²SCAN of a compound with moments on an open d shell can be several times too narrow.", "The ground state leaves out spin–orbit coupling, which is strong on Rh, and can change or remove the moments, and with them the order and any gap."]}, "run_times": {"this_property": ["Our DFT code, r²SCAN single point, 67 runs (spin-polarised): from 33 s (24 atoms, 192 k-points) to 15 min (24 atoms, 576 k-points) on 16 vCPUs, summing to 3.7 h.", "Our DFT code, r²SCAN single point, 18 runs (48 atoms, 288 k-points, spin-polarised): 3.5 to 10 min each on 32 vCPUs (Intel Xeon), summing to 1.8 h.", "phonopy, phonon spectrum and thermal properties from given force constants (12 atoms): 2 s on 4 vCPUs (AMD EPYC).", "phonopy, phonon density of states from given force constants (12 atoms): 2 s on 4 vCPUs (AMD EPYC).", "Together these used 119 vCPU-hours."]}}